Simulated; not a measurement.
{"formula": "HfIr3Zn2", "space_group": "Cmmm", "property": "relaxed structure and formation energy", "method": {"name": "r²SCAN", "program": "our DFT code", "known_error": "On alloys and other crystals with few anions or none in our tests, it missed measured formation enthalpies by 0.05 eV per atom and volumes by 1.5% on average. Its competing phases and elements may have used any of our builds. Put on one zero, their energies agreed within 0.13 meV per atom in nine of ten, but about one magnetic run in fifty ended in another state."}, "notes": ["A learned potential took the relaxation's first steps, and DFT finished it. No distortion of lower symmetry was looked for, except any that an order of spins or orbitals brings, so the crystal may be unstable against one.", "The values with spin–orbit coupling rest on a further run, with no atom moved. All the others leave it out. In our tests on six compounds, our DFT code and VASP differed by 0.01 eV per atom on average in the coupling's effect on the formation energy.", "The hull is built from a list of measured and predicted phases of these elements, in the same method. Most of those were relaxed by a learned potential and then loosely by DFT, which in a few left the potential's cell as it was.", "In our tests the cohesive energies of 22 transition metals missed by 0.4 eV per atom on average, and a compound carries its elements' errors in proportion.", "The states at the Fermi level are averaged over about 0.1 eV.", "A label such as Ir1 counts that element's sites, in the structure's order.", "The formation energy is relative to hcp Hf, fcc Ir and hcp Zn.", "Our list of phases has no other structure of this formula, so none was compared."], "structure": {"cell": {"a": 4.396, "b": 13.164, "c": 6.12}, "sites": [["Hf", "4i", 0, 0.1607, 0], ["Ir", "4k", 0, 0, 0.2665], ["Ir", "8n", 0, 0.3346, 0.2606], ["Zn", "2b", 0.5, 0, 0], ["Zn", "2c", 0.5, 0, 0.5], ["Zn", "4j", 0, 0.1697, 0.5]], "relaxed_in": "r²SCAN", "before_relaxation": {"source": "a calculated one from the Alexandria database", "space_group": "Cmmm", "cell": {"a": 4.439, "b": 13.278, "c": 6.167}, "sites": [["Hf", "4i", 0, 0.1608, 0], ["Ir", "4k", 0, 0, 0.2658], ["Ir", "8n", 0, 0.3342, 0.2594], ["Zn", "2b", 0.5, 0, 0], ["Zn", "2c", 0.5, 0, 0.5], ["Zn", "4j", 0, 0.1695, 0.5]]}}, "values": {"formation_energy_eV_per_atom": -0.625, "energy_above_hull_meV_per_atom": 23, "cohesive_energy_eV_per_atom": 5.74, "band_gap_eV": 0.0, "states_at_fermi_level_per_eV_per_atom": 0.19, "unenhanced_sommerfeld_coefficient_mJ_per_K2_per_mol_of_atoms": 0.44, "density_g_per_cm3": 16.62, "volume_Å3_per_atom": 14.76, "magnetic_order": "none", "formation_energy_with_spin_orbit_eV_per_atom": -0.609, "band_gap_with_spin_orbit_eV": 0.0, "states_at_fermi_level_with_spin_orbit_per_eV_per_atom": 0.2, "dimensions_of_bonding": 3, "is_polar": false, "nearest_neighbours_Å": {"Ir–Zn": 2.62, "Hf–Ir": 2.67}, "neighbours": {"Hf": "8 Ir (2 at 2.67, 4 at 2.72 and 2 at 2.79 Å), 4 Zn (2 at 3.05 and 2 at 3.06 Å) and 2 Hf at 3.22 Å", "Ir1": "6 Zn (2 at 2.62, 2 at 2.65 and 2 at 2.74 Å), 2 Hf at 2.67 Å and 5 Ir (1 at 2.86 and 4 at 3.09 Å)", "Ir2": "5 Zn (2 at 2.62, 2 at 2.64 and 1 at 2.70 Å), 3 Hf (2 at 2.72 and 1 at 2.79 Å) and 6 Ir at 2.93 to 3.19 Å", "Zn1": "8 Ir (4 at 2.70 and 4 at 2.74 Å), 4 Hf at 3.05 Å and 2 Zn at 3.06 Å", "Zn2": "8 Ir at 2.62 Å and 6 Zn (2 at 3.06 and 4 at 3.13 Å)", "Zn3": "8 Ir (2 at 2.62, 4 at 2.64 and 2 at 2.65 Å), 4 Zn (2 at 3.05 and 2 at 3.13 Å) and 2 Hf at 3.06 Å"}, "lowest_mixture_of_other_formulas": [{"formula": "HfIr2Zn", "space_group": "Fm-3m", "share_of_atoms": 0.41, "formation_energy_eV_per_atom": -0.802, "structure_is_from": "the Materials Project"}, {"formula": "Ir4Zn9", "space_group": "I4/mmm", "share_of_atoms": 0.333, "formation_energy_eV_per_atom": -0.305, "structure_is_from": "our own calculations"}, {"formula": "HfIr3", "space_group": "Pm-3m", "share_of_atoms": 0.256, "formation_energy_eV_per_atom": -0.848, "structure_is_from": "the Materials Project"}], "energy_above_that_mixture_meV_per_atom": 23}, "notes_on_the_results": {"notes": ["No lower state came from starting with parallel spins.", "Its electrons could fill whole bands, but these overlap the next by at least 1.71 eV."]}, "run_times": {"relaxation_and_ground_state": ["The learned potential PET-MAD, first guess at the structure, which DFT may not use (12 atoms): 18 s on 4 vCPUs (AMD EPYC).", "Our DFT code, r²SCAN single point, 5 runs (12 atoms): from 14 s (200 k-points, light settings) to 33 s (480 k-points) on 4 vCPUs (AMD EPYC), summing to 1.9 min.", "Our DFT code, r²SCAN relaxation, 2 runs (12 atoms): 13 s (216 k-points, 5 steps) and 18 s (480 k-points, 4 steps) on 16 vCPUs (AMD EPYC).", "Our DFT code, r²SCAN single point with band energies (12 atoms, 270 k-points, bands at 204 k-points): 18 s on 16 vCPUs (AMD EPYC).", "Our DFT code, r²SCAN single point with density of states (12 atoms, 144 k-points, 1,152-point k-mesh for the density of states): 16 s on 16 vCPUs (AMD EPYC).", "Our DFT code, r²SCAN+SOC single point with density of states (12 atoms, 144 k-points, 1,152-point k-mesh for the density of states): 45 s on 16 vCPUs (AMD EPYC).", "Together these used 38 vCPU-minutes."]}}